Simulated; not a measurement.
{"fragment": "MeCp", "formula": "C6H7", "abbreviations": {"MeCp": "methylcyclopentadienyl, C6H7"}, "face": "Ir(100)", "about": "Part of a network of reactions for the thermal atomic layer deposition of Ir on itself. The slab was cut from the crystal at rev-vdW-DF2's lattice (a = 3.859 Å), and is 7.7 Å thick, with its lowest 60% of atoms held. In rev-vdW-DF2 its surface energy is 22% above that of the lowest face that was tried, (111). In rev-vdW-DF2's tests of this slab with Cl, CO and an adatom, a finer k-mesh than the energies' moved an energy of adsorption by up to 0.009 eV (0.5%), a wider cell (where the site was the same) by 0.02 eV (0.9%), and more held layers by 0.06 eV (3.3%), where the percentages are of those energies' mean size. This face is as it was cut. A real clean Ir(100) takes on a denser, nearly hexagonal top layer, which many adsorbates undo, and which wasn't calculated.", "method": "Plane-wave PAW DFT. rev-vdW-DF2 made the structures and vibrations, from starts that learned potentials proposed, and r²SCAN+rVV10, optB88-vdW and RPBE are single points on those structures. optB88-vdW is close kin to rev-vdW-DF2, so their agreement shows little, and RPBE has no dispersion, so it binds large fragments too weakly. A star marks what is adsorbed. Each fragment is alone in its cell on a clean face, where a film that grows is crowded and rough. Energies are electronic, with no zero-point energy unless they say so. The slab is Ir80, with its lowest 48 atoms held, in a cell of 1.19 nm² by 25 Å, with a dipole correction. Its k-mesh is 2×2 shifted for structures and 3×3 shifted for energies, which are extrapolated from a Gaussian smearing of 0.2 eV. Each energy had a search for lower electronic states. rev-vdW-DF2's also tested for a magnet, and the other methods have spin only where it found one. Free molecules and solids were relaxed in rev-vdW-DF2 too, in cells and meshes of their own, and each method has one cutoff for them and the slab. Atoms count as bonded within 1.22 times the sum of their covalent radii plus 0.1 Å, and hollows of different stacking aren't told apart. Wavenumbers are with the slab held still, so by the reduced mass the stretch of a bond to one of its atoms is too low, by up to about half where that atom is much the lighter.", "search": "The learned potential PET-MAD relaxed 112 starts, which were made by docking it at random sites. It then tried 96 changes to the lowest. Another learned potential relaxed 144 more starts. DFT relaxed 4 of the proposed structures.", "known_errors": ["Against 9 binding energies of H, O and small molecules on Ru, Rh and Ir, derived from measurements, the mean absolute error was 0.33 eV (29% of the mean size) in rev-vdW-DF2, 0.49 (43%) in r²SCAN+rVV10, 0.33 (29%) in optB88-vdW and 0.29 (25%) in RPBE. In rev-vdW-DF2, all of them were too strong. RPBE's error is mostly that of NH₃ and two alkanes, which it binds too weakly or not at all. In rev-vdW-DF2, 7 differences between them of over 0.2 eV (0.61 on average) were 25% off, and 100% had the right sign. So rev-vdW-DF2 missed our pass mark (0.2 eV and 25%, with differences under 50% off and 85% right in sign). Trends between faces are barely tested. No measured case had a halogen, a precursor or a large ligand, or was on Mo or a compound.", "A random 75 early fragments were searched again, about three times as hard and from another seed. In rev-vdW-DF2 that found a state over 0.1 eV lower (3% of a mean formation energy) in 6 of them, by at most 0.8 eV. The larger ones among them had had about 50 to 65 starts on PET-MAD, where later ones have 112."], "first_starts_that_became_something_else_on_PET-MAD": {"cyclo[C(CH3)CCHCHCH]* + H*": 13, "cyclo[C(CH3)CHCCHCH]* + H*": 7}, "formation_energy_eV": {"reaction": "6 CH4(g) → (MeCp)* + 8.5 H2(g)", "rev-vdW-DF2": 3.3, "r²SCAN+rVV10": 3.74, "optB88-vdW": 3.42, "RPBE": 5.59, "range": "2.29 eV, 57% of their mean size (0.44 eV without RPBE)", "signs": "agree"}, "in_rev-vdW-DF2": {"bonded": "C to 1 Ir (×5)", "bonds_to_the_slab_Å": {"C5–Ir(s)": [2.15], "C6–Ir(s)": [2.31], "C8–Ir(s)": [2.25], "C10–Ir(s)": [2.15], "C12–Ir(s)": [2.15]}, "own_bonds_Å": {"C1–C5": 1.51, "C5–C6": 1.48, "C6–C8": 1.43, "C8–C10": 1.48, "C5–C12": 1.51, "C10–C12": 1.5}, "bader_charge_e": -0.11, "bader_charges_e": {"C1": 0.03, "C5": -0.07, "C6": -0.1, "C8": -0.09, "C10": -0.1, "C12": -0.1}, "work_function_eV": {"clean": 5.81, "with_it": 4.84}, "d_band_centre_of_the_bonded_atoms_when_clean_eV": -2.02, "largest_move_of_a_slab_atom_Å": 0.12, "wavenumbers_cm-1": "59 117 128 207 245 284 326 377 437 567 610 665 742 796 809 831 886 897 917 940 981 1005 1030 1104 1177 1205 1245 1304 1335 1350 1422 1422 2901 2971 2994 3015 3029 3091 3103", "structure_Å": "C1 0.00 0.00 3.02; H2 -0.96 -0.48 2.79; H3 -0.14 1.09 2.96; H4 0.27 -0.26 4.06; C5 1.09 -0.48 2.08; C6 2.41 0.18 2.13; H7 2.53 1.19 2.53; C8 3.45 -0.81 2.14; H9 4.44 -0.64 2.57; C10 2.85 -2.16 2.04; H11 3.26 -2.96 2.66; C12 1.36 -1.96 2.01; H13 0.76 -2.60 2.68; Ir(s) 0.73 0.13 0.05; Ir(s) 3.52 0.17 0.11; Ir(s) 3.48 -2.61 0.04; Ir(s) 0.77 -2.58 0.04"}, "run_times": ["a search for a fragment's poses with the learned potential PET-MAD (93 atoms): 516 s on 16 vCPUs (AMD EPYC).", "relaxations with a learned potential, and not DFT (93 atoms): 21 s on one shared H100.", "rev-vdW-DF2 relaxation of a slab, 5 runs (80 to 93 atoms): 58 to 211 s each on 16 vCPUs (AMD EPYC, Intel Xeon).", "rev-vdW-DF2 single point on a slab, with a search for lower electronic states, 3 runs (80 to 93 atoms): 29 to 902 s each on 16 vCPUs (AMD EPYC, Intel Xeon).", "r²SCAN+rVV10 single point on a slab, with a search for lower electronic states, 2 runs (80 to 93 atoms): 193 to 329 s each on 16 vCPUs (AMD EPYC, Intel Xeon).", "optB88-vdW single point on a slab, with a search for lower electronic states, 2 runs (80 to 93 atoms): 49 to 253 s each on 16 vCPUs (AMD EPYC, Intel Xeon).", "RPBE single point on a slab, with a search for lower electronic states, 2 runs (80 to 93 atoms): 56 to 120 s each on 16 vCPUs (AMD EPYC, Intel Xeon).", "rev-vdW-DF2 force constants of an adsorbate by finite differences in the DFT code, 3 runs (93 atoms): 459 to 966 s each on 16 vCPUs (AMD EPYC)."]}